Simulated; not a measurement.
{"formula": "Ca3ScTa3N8", "space_group": "R-3m", "property": "orbital make-up of the electronic states", "method": {"name": "r²SCAN, with Löwdin's projections of the states", "program": "our DFT code", "known_error": "In our tests on 61 crystals, our DFT code and VASP agreed within 0.05 eV on a centre and 1 point on a share nine times in ten, but another choice of orbitals often changes a share by 10 to 60% of itself, and typically moves a centre by 0.1 eV, or by 0.3 for an early metal's d and 0.7 for a metal's p."}, "notes": ["Our DFT code projects the states on free atoms' orbitals, made orthogonal by Löwdin's method, and our own script averages over energy, so counts and shares are approximate.", "A shell's centre is the mean energy of the middle 80% of its filled states, over all its element's atoms, and its marks are the means around their 10% and 90% points. Its count includes its share of the bonds, so a formally empty shell has one too.", "What a shell has below the lowest energy that is counted, as in the 2s bands of N, O and F, is left out, so its count can be short.", "Energies are from the valence-band top, and states are counted down to −12 eV. A shell may have gaps between its marks, so its centre is a mean and needn't be a level. Weight in a distant band can pull a mark far out, and the centre too.", "The shares of the highest filled and the lowest empty state are means over any states that are degenerate with them. Those within 0.3 eV can differ, since a flatter band nearby can outweigh that state.", "The rest of the states lies in shells that aren't named, such as most elements' outer s, or in no orbital, as between the atoms. Most metals' empty p shells aren't projected on, so their neighbours' counts and shares take in part of that weight.", "The empty d shell of Ca is projected on for the shares, and not for the counts.", "The d shells of Ca and Sc are wide enough to take in part of the neighbours' states, so their weight in the filled states can be too high.", "These states are calculated without spin–orbit coupling, which would split Ta 5d."], "caution": "The crystal's structure or ground state is in some doubt; see the notes after the results.", "structure": {"cell": {"a": 6.303, "c": 16.726}, "sites": [["Ca", "9d", 0.5, 0, 0.5], ["Sc", "3a", 0, 0, 0], ["Ta", "9e", 0.5, 0, 0], ["N", "6c", 0, 0, 0.2623], ["N", "18h", 0.1609, 0.8391, 0.6007]], "relaxed_in": "r²SCAN", "starting_structure": "a calculated one from the Alexandria database"}, "values": {"filled_shells": {"Sc 3d": {"electrons_per_atom": 1.4, "centre_eV": -2.66, "lower_mark_eV": -4.6, "upper_mark_eV": -1.1}, "Ta 5d": {"electrons_per_atom": 2.7, "centre_eV": -3.9, "lower_mark_eV": -5.3, "upper_mark_eV": -2.0}, "N 2p": {"electrons_per_atom": 4.3, "centre_eV": -2.83, "lower_mark_eV": -4.8, "upper_mark_eV": -0.9}}, "shares_within_0.3_eV_of_the_valence_band_top_percent": {"N 2p": 91, "Ca 3d": 4, "Ta 5d": 2, "Sc 3d": 1, "the rest": 3}, "shares_within_0.3_eV_of_the_conduction_band_bottom_percent": {"Ca 3d": 39, "Ta 5d": 38, "N 2p": 12, "Sc 3d": 8, "the rest": 4}, "shares_of_the_highest_filled_state_percent": {"N 2p": 98, "the rest": 2}, "shares_of_the_lowest_empty_state_percent": {"Ca 3d": 43, "Ta 5d": 40, "Sc 3d": 8, "N 2p": 5, "the rest": 4}}, "ground_state": {"method": "r²SCAN", "program": "our DFT code", "energy_above_hull_meV_per_atom": 83, "magnetic_order": "none"}, "notes_on_the_results": {"notes": ["The remaining notes are on the crystal's structure and ground state.", "In r²SCAN, a gap as narrow as this crystal's is often half the real one, or less."]}, "run_times": {"this_property": ["Our DFT code, r²SCAN single point with density of states, 2 runs (15 atoms, 6×6×6 k-mesh, 11×11×11 k-mesh for the density of states): 17 to 18 s each on 16 vCPUs (AMD EPYC).", "Of these, the runs added for the analysis of the shells (methods run: r²SCAN) used 4.5 vCPU-minutes.", "Of these, the runs added for the analysis of the band edges (methods run: r²SCAN) used 4.8 vCPU-minutes.", "A calculation may also rest on runs that weren't added for it."]}}